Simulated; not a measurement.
{"formula": "Sc4IrAu2", "space_group": "R-3m", "property": "optical response and colour of a metal", "method": {"name": "r²SCAN", "program": "dft", "known_error": "In our tests on 21 metals, its reflectance near 633 nm missed the measured one by 4 percentage points in the median, but by 19 to 28 in copper, TiN and AuAl₂, and in an earlier test by 38 in VN."}, "notes": ["The spectrum is that of independent particles, without local fields or spin–orbit coupling. The free electrons' damping isn't calculated, but taken as 0.1 eV. The transitions between bands are smeared by 0.1 eV, and their lifetimes, which would smooth peaks and dips, are left out.", "A reflectance is a flat surface's at normal incidence, and the colour is that of its mirror reflection in daylight. They and ε are means over polarisations. The film is free-standing and has that mean ε, and the sunlight is AM1.5G. The sphere is far smaller than the wavelength, and a value for a range is a mean over photon energy. The dip is the lowest clear local minimum from 390 to 750 nm, and its place is only rough.", "r²SCAN puts the filled d bands of Au too high, so any transitions from them begin too low, in a true metal by some tenths of an eV.", "The lowest plasmon is taken as the first energy at which ε₁ rises through zero with an ε₂ under 2, or under 5 if that zero is sharp. The strongest peak of energy loss can lie far higher. Over 8 eV ε₁ often grazes zero, so the plasmon can be many eV wide, and another zero could have counted. Its energy hasn't been tested against measurement."], "values": {"unscreened_plasma_energy_of_free_electrons_eV": 3.03, "least_unscreened_plasma_energy_over_polarisations_eV": 2.98, "polarisation_of_plasmon_and_onset": "none, as they are those of the mean ε", "lowest_plasmon_eV": 12.2, "interband_onset_eV": null, "reflectance_percent": {"450 nm": 33, "550 nm": 44, "633 nm": 54, "650 nm": 55}, "permittivity_at_633_nm": {"ε1": -4.1, "ε2": 12}, "dip_in_reflectance": {"wavelength_nm": 440, "reflectance_percent": 33}, "interband_ε2": {"0.5 eV": 45, "0.75 eV": 32, "1 eV": 41, "1.25 eV": 36, "1.5 eV": 22, "2 eV": 11, "3 eV": 8.4, "5 eV": 6.6}, "plasmonic_quality_−ε1/ε2_at_633_nm": 0.35, "colour_CIELAB": {"L*": 73, "a*": 5, "b*": 13, "C*": 14}, "sunlight_absorbed_by_an_opaque_piece_percent": 46, "daylight_through_a_10_nm_film_percent": 42, "width_of_hyperbolic_range_eV": 0.0, "absorption_of_a_small_sphere_in_water_um2_per_um3": {"400 to 700 nm": 22, "700 to 1350 nm": 5.5}, "mean_interband_ε2_from_800_to_2500_nm": 35}, "structure": {"cell": {"a": 4.656, "c": 22.795}, "sites": [["Sc", "6c", 0, 0, 0.124], ["Sc", "6c", 0, 0, 0.3742], ["Ir", "3a", 0, 0, 0], ["Au", "6c", 0, 0, 0.2491]], "relaxed_in": "r²SCAN", "starting_structure": "a calculated one from the Alexandria database"}, "ground_state": {"method": "r²SCAN", "program": "dft", "energy_above_hull_meV_per_atom": 90, "magnetic_order": "none"}, "notes_on_the_results": {"notes": ["The free electrons' plasma energy is 3.03 eV (3.0 across c and 3.1 along c). The mean ε₁ first rises through zero at 0.67 eV, but with an ε₂ of 35 that is too damped to count as a plasmon. The lowest zero that is sharp, or has little loss, is the plasmon at 12.20 eV.", "Up to 8 eV, the mean ε₂ of the transitions between bands has local peaks of 11 at 4.4 eV, 8.7 at 5.8 eV and 6.6 at 6.8 eV. It is already over 1 at 0.3 eV, the lowest energy that is looked at, so no onset is given. A clear window, in which it stays under 1 just above the plasmon, is looked for only where the plasmon lies under 5 eV.", "At 633 nm, depending on the polarisation, it reflects 52% across c and 56% along c, a contrast of 4 points.", "Between 0.5 and 5 eV, a small sphere of it in water absorbs with its most prominent peak at 2.36 eV, where its cross-section for each volume is 26 μm² per μm³ and ε is −1.4 + 8.7i for the polarisation that absorbs most. By 5 eV that cross-section has risen further, to 75. The sphere's plasmon needs ε₁ near −3.5 and a small ε₂.", "From 6.37 eV to 6.67 eV, ε₁ is negative for one polarisation and positive for another, and that is the widest of several such stretches. But to count as hyperbolic it has to be larger in size than ε₂ in both, and no such range is 0.05 eV wide. Within that stretch it comes nearest at 6.60 eV, where ε is −0.32 + 6.3i across c and 0.33 + 6.8i along c."]}, "run_times": {"this_property": ["r²SCAN single point with independent-particle optics (7 atoms, 500 k-points, 117 bands, k·p interpolation between the k-points): 90 s on 4 vCPUs (Intel Xeon)."]}}